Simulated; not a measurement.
{"formula": "TiAg2", "space_group": "P6/mmm", "property": "relaxed structure and formation energy", "method": {"name": "r²SCAN", "program": "dft", "known_error": "On alloys and other crystals with few anions or none in our tests, it missed measured formation enthalpies by 0.05 eV per atom and volumes by 1.5% on average. Its competing phases and elements may have used any of our builds. Put on one zero, their energies agreed within 0.13 meV per atom in nine of ten, but about one magnetic run in fifty ended in another state."}, "notes": ["The hull is built from a list of measured and predicted phases of these elements, in the same method. Most of those were relaxed by a learned potential and then loosely by DFT, which in a few left the potential's cell as it was.", "In our tests the cohesive energies of 22 transition metals missed by 0.4 eV per atom on average, and a compound carries its elements' errors in proportion.", "The states at the Fermi level are averaged over about 0.1 eV.", "The formation energy is relative to ω-Ti (lower in r²SCAN than its usual form) and fcc Ag."], "values": {"formation_energy_eV_per_atom": 0.115, "energy_above_hull_meV_per_atom": 151, "cohesive_energy_eV_per_atom": 3.36, "band_gap_eV": 0.0, "states_at_fermi_level_per_eV_per_atom": 0.76, "unenhanced_sommerfeld_coefficient_mJ_per_K2_per_mol_of_atoms": 1.78, "density_g_per_cm3": 8.62, "volume_Å3_per_atom": 16.94, "magnetic_order": "none", "list_of_orders": [{"order": "parallel spins", "energy_meV_per_magnetic_atom": -0.9}, {"order": "no moments", "energy_meV_per_magnetic_atom": 0}], "dimensions_of_bonding": 3, "is_polar": false, "nearest_neighbours_Å": {"Ag–Ag": 2.69, "Ti–Ti": 2.7}, "neighbours": {"Ti": "2 Ti at 2.70 Å (180° apart) and 12 Ag at 3.01 Å", "Ag": "5 Ag (3 at 2.69 and 2 at 2.70 Å) and 6 Ti at 3.01 Å"}, "lowest_mixture_of_other_formulas": [{"formula": "TiAg", "space_group": "P4/nmm", "share_of_atoms": 0.667, "formation_energy_eV_per_atom": -0.054, "structure_is_from": "the Materials Project"}, {"formula": "Ag", "share_of_atoms": 0.333}], "energy_above_that_mixture_meV_per_atom": 151}, "structure": {"cell": {"a": 4.659, "c": 2.703}, "sites": [["Ti", "1a", 0, 0, 0], ["Ag", "2d", "1/3", "2/3", 0.5]], "relaxed_in": "r²SCAN", "before_relaxation": {"source": "a guess, made by putting other elements into a known structure and scaling its cell", "space_group": "P6/mmm", "cell": {"a": 4.386, "c": 3.041}, "sites": [["Ti", "1a", 0, 0, 0], ["Ag", "2d", "1/3", "2/3", 0.5]]}}, "notes_on_the_results": {"notes": ["DFT reaches this structure both by itself and after a learned potential has taken the relaxation's first steps. No distortion of lower symmetry was looked for, except any that an order of spins or orbitals brings, so the crystal may be unstable against one.", "Another structure of this formula, one from Alexandria in space group P4/nmm, lies 140 meV per atom below the crystal. That structure has a formation energy of −0.025 eV per atom and 17.2 Å³ per atom, and is listed with 6 atoms in its primitive cell. On its own mesh of k-points, that structure's gap is zero in r²SCAN.", "This is the lowest state found from six collinear starts. The list's distances and energies, per Ti, are from rougher runs with fewer k-points, on the structure relaxed from parallel spins. The differences below zero are too small for those runs to tell, and the lowest had no final run."]}, "run_times": {"relaxation_and_ground_state": ["The learned potential PET-MAD, first guess at the structure, which DFT may not use (3 atoms): 12 s on 4 vCPUs (AMD EPYC).", "r²SCAN single point, 12 runs: from 6 s (3 atoms, 225 k-points, spin-polarised) to 58 s (6 atoms, 750 k-points, spin-polarised, light settings) on 4 vCPUs (Intel Xeon), summing to 3.6 min.", "r²SCAN relaxation, 7 runs (3 atoms): from 11 s (360 k-points, spin-polarised, 4 steps) to 25 s (4,704 k-points, 4 steps) on 4 vCPUs (Intel Xeon), summing to 1.8 min.", "r²SCAN single point with band energies (3 atoms, 1,215 k-points, bands at 320 k-points): 10 s on 4 vCPUs (Intel Xeon).", "Together these used 23 vCPU-minutes."]}}